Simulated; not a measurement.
{"molecule": "GeCl3(NCO)", "what": "The cross section and rate for the ionisation of trichloro(isocyanato)germane by electrons, with its polarisability, in the gas", "formula": "CCl3GeNO", "ligands": {"NCO": "isocyanato"}, "about": "Each species is calculated as one molecule in vacuum, in its lowest form found. Molecules are chosen to fill series, and some have never been made.", "series": ["The ions of MCl3(NCO), in the gas", "The ions of Ge(NCO)X3, in the gas", "The ions of GeCl3X, in the gas", "The ions of GeCl₄₋ₙ(NCO)ₙ, in the gas"], "method": {"structure": "The lowest form found of the neutral, a singlet, from starts that the learned potential OrbMol-v2 proposed. It was relaxed in ωB97X-D3(BJ), in PySCF.", "cross_section": "The binary-encounter-Bethe (BEB) model of Kim and Rudd (Phys. Rev. A 50, 3954), a formula with no fitted constant, on the binding and kinetic energies of Hartree–Fock orbitals from PySCF 2.15.1. Those are in def2-TZVP. The level with the largest share (96%) of the orbital that ωB97X-D3(BJ)'s ion lacks is moved to ωB97M-V's vertical ionisation energy, as is any that lies above that, and the others keep Hartree–Fock's energies, which are often too deep. The rates depend strongly on those levels, so they're rougher than the peak. It's the total over all the ions that a collision gives, but leaves out excitation followed by autoionisation. Orbitals of like energies are listed together. Atoms beyond Ne have that basis uncontracted, and SBKJC core potentials, after Huo and Kim (Chem. Phys. Lett. 319, 576). Ionisation from those cores is left out.", "on_G₀W₀'s_levels": "The same sum, on ωB97X-D3(BJ)'s orbitals in that basis, with their binding energies from PySCF's G₀W₀ (density-fitted, by analytic continuation), and with no level moved. Each estimates a band of the photoelectron spectrum, without spin–orbit coupling, though beyond about 20 eV a real band often breaks up into satellites. Levels that DFT puts deeper than 40 eV only keep DFT's energies, and are marked so. A level's make-up is Löwdin's, in the free atoms' orbitals.", "dipole_and_polarisability": "ωB97M-V without its VV10 term, in PySCF, with all electrons in x2c-TZVPPall and diffuse functions. The polarisability is the electronic part alone, from the dipole in small static fields."}, "checks_against_measurements": ["On 13 measured peak cross sections of main-group molecules (etchants, CO2 and halides of Si, Ga, Ge and Sn), BEB on Hartree–Fock's levels is off by a mean of 1.54 Å² (20.6%), and it misses the limits that were set beforehand (20% in values, 50% in their differences, and 85% of those with the right sign). Its mean signed error is -9.8%, and its largest is 3.71 Å². Its differences between related molecules are 38% off, and 10 of the 11 that are clearly not zero have the right sign. On those 13, BEB on G₀W₀'s levels is off by 22.7%, and misses the limits too. On 7 more (alcohols, oxides of nitrogen and C2H2), which are too few to judge, the two are off by 12.5% and 20.6%, or 16.1% and 19.5% with a rough value for SiMe4.", "The rates, and the cross sections away from the peak, aren't checked.", "On 240 measured photoelectron bands up to 20 eV, of 50 small closed-shell molecules with no metal (matched in order), G₀W₀ is off by a mean of 0.24 eV (1.6%) and at most 1.0 eV, which passes the limit of 3% that was set beforehand. On 58 measured first bands of closed shells, many with heavy atoms, G₀W₀ is off by a mean of 0.15 eV (1.3%) and at most 0.5 eV, which passes the limit of 3% that was set beforehand. Radicals' aren't checked.", "On 16 measured polarisabilities (of hydrides, halides, three metallocenes and OsO4), ωB97M-V is off by a mean of 0.31 Å³ (3.6%), which passes the limit of 6% that was set beforehand, as do its trends. It had no case like this one, so this counts as unchecked."], "vertical_ionisation_energy_eV": {"ωB97M-V": 11.58, "PBE0-D3(BJ)": 11.25, "r²SCAN-D4": 10.9, "B2GP-PLYP-D3(BJ)": 11.71, "CCSD(T)": 11.65}, "Hartree–Fock_orbitals_[binding_eV,kinetic_eV,electrons]": [[12.8, 44.9, 2, "moved to the ionisation energy"], [13.0, 41.4, 2], [13.1, 24.7, 2], [13.4, 26.7, 4], [13.9, 23.9, 4], [14.3, 28.6, 2], [15.8, 23.6, 4], [18.0, 29.0, 2], [18.4, 45.9, 4], [20.5, 66.1, 2], [22.6, 38.8, 2], [30.3, 14.7, 4], [31.4, 14.0, 2], [34.9, 56.6, 2], [40.7, 75.4, 2], [311.1, 436.0, 2], [424.8, 601.8, 2], [561.6, 794.4, 2]], "BEB_cross_section_Å²": {"12 eV": 0.0309, "15 eV": 0.95, "20 eV": 4.11, "30 eV": 9.08, "50 eV": 13.5, "70 eV": 14.7, "100 eV": 14.5, "200 eV": 11.6, "500 eV": 6.88, "1000 eV": 4.18}, "its_peak": {"eV": 79, "Å²": 14.7}, "BEB_rate_coefficient_for_Maxwellian_electrons_m³_per_s": {"kT = 2 eV": {"value": 1.3e-16, "with_the_methods'_highest_and_lowest_ionisation_energies": [1.3e-16, 1.5e-16]}, "kT = 3 eV": {"value": 1.6e-15, "with_the_methods'_highest_and_lowest_ionisation_energies": [1.6e-15, 1.7e-15]}, "kT = 5 eV": {"value": 1.4e-14, "with_the_methods'_highest_and_lowest_ionisation_energies": [1.4e-14, 1.4e-14]}, "kT = 10 eV": {"value": 8.7e-14, "with_the_methods'_highest_and_lowest_ionisation_energies": [8.7e-14, 8.9e-14]}}, "on_G₀W₀'s_levels": {"G₀W₀_levels_[binding_eV,kinetic_eV,electrons,make-up]": [[12.0, 47.4, 4, "45% N 2p, 27% O 2p"], [12.3, 25.0, 2, "100% Cl 3p"], [12.6, 26.9, 4, "90% Cl 3p"], [13.1, 23.7, 4, "96% Cl 3p"], [13.3, 28.2, 2, "79% Cl 3p"], [14.9, 24.1, 4, "70% Cl 3p"], [16.5, 40.9, 2, "24% N 2p, 22% Cl 3p"], [16.7, 44.8, 2, "38% O 2p, 37% C 2p"], [16.8, 38.0, 2, "27% O 2p, 24% C 2p"], [18.1, 67.5, 2, "60% O 2p, 20% O 2s"], [20.4, 33.5, 2, "38% N 2p"], [25.7, 14.9, 4, "86% Cl 3s"], [26.9, 15.2, 2, "72% Cl 3s"], [29.6, 56.6, 2, "44% N 2s, 25% C 2p"], [34.7, 76.6, 2, "55% O 2s"], [284.2, 435.2, 2, "99% C 1s", "DFT's"], [393.4, 601.3, 2, "100% N 1s", "DFT's"], [524.9, 793.7, 2, "100% O 1s", "DFT's"]], "BEB_cross_section_Å²": {"12 eV": 0.00881, "15 eV": 1.5, "20 eV": 5.27, "30 eV": 10.8, "50 eV": 15.6, "70 eV": 16.6, "100 eV": 16.3, "200 eV": 12.9, "500 eV": 7.58, "1000 eV": 4.59}, "its_peak": {"eV": 76, "Å²": 16.7}, "BEB_rate_coefficient_for_Maxwellian_electrons_m³_per_s": {"kT = 2 eV": 1.9e-16, "kT = 3 eV": 2.2e-15, "kT = 5 eV": 1.8e-14, "kT = 10 eV": 1.1e-13}, "agreement": "Its first level, at 11.86 eV, is 2% above ωB97M-V's vertical ionisation energy without its spin–orbit shift. Its peak is 13% above that on Hartree–Fock's levels, and its rate at kT = 3 eV is 36% above theirs."}, "in_ωB97M-V": {"dipole_moment_D": 0.68, "mean_polarisability_Å³": 13.3}, "atoms_in_ωB97X-D3(BJ)_Å": "Ge 0.000 0.000 0.000; Cl -1.047 1.607 -0.889; Cl 0.414 0.456 2.015; Cl 1.805 -0.331 -1.032; O -3.212 -2.022 -0.709; C -2.132 -1.728 -0.406; N -0.991 -1.502 -0.072", "run_times": ["ωB97X-D3(BJ) relaxations of a neutral species, with its vibrations, and its single points in four functionals and with spin–orbit coupling, and its ions at that structure, its Hartree–Fock orbitals and its dipole in small fields, in PySCF (7 atoms): 568 s on 8 vCPUs (Intel Xeon).", "ωB97X-D3(BJ) single points of a neutral and its cation, with the neutral's Hartree–Fock orbitals and G0W0 levels, in PySCF (7 atoms): 190 s on 4 vCPUs (Intel Xeon)."]}